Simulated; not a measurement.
{"formula": "ThCd2Sn", "space_group": "P4/mmm", "property": "Bader charges", "method": {"name": "r²SCAN, with Bader's analysis of the density", "program": "our DFT code", "known_error": "In our tests on over 100 crystals, our DFT code's and VASP's mean charges of an element differed by 0.01 e in the median, and by about 0.3 e at most, in perchlorates, where our DFT code's match a calculation with all the electrons."}, "notes": ["A Bader charge is not an oxidation state: in a salt it's usually smaller, and in an alloy it also counts how the atoms share the space.", "Our own script averages the atoms' charges, and gives any maximum of the density on a bond between two like atoms of a non-metal or metalloid to those atoms.", "Electrons between the atoms, as in an electride, count as an atom's unless the density has a maximum there.", "The values leave out spin–orbit coupling."], "values": {"mean_charges_e": {"Th": 1.46, "Cd": -0.32, "Sn": -0.81}, "mean_basin_volumes_Å3": {"Th": 25.3, "Cd": 24.4, "Sn": 29.5}}, "structure": {"cell": {"a": 4.577, "c": 4.947}, "sites": [["Th", "1a", 0, 0, 0], ["Cd", "2e", 0, 0.5, 0.5], ["Sn", "1c", 0.5, 0.5, 0]], "relaxed_in": "r²SCAN", "starting_structure": "a calculated one from the Open Quantum Materials Database"}, "ground_state": {"method": "r²SCAN", "program": "our DFT code", "energy_above_hull_meV_per_atom": 22, "magnetic_order": "none"}, "run_times": {"this_property": ["Our DFT code, r²SCAN single point with Bader charges (4 atoms, 2,016 k-points): 39 s on 4 vCPUs (Intel Xeon)."]}}